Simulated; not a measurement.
{"formula": "LiVO2(TeO3)", "space_group": "P2_12_12_1", "property": "orbital make-up of the electronic states", "method": {"name": "r²SCAN, with Löwdin's projections of the states", "program": "our DFT code", "known_error": "In our tests on 61 crystals, our DFT code and VASP agreed within 0.05 eV on a centre and 1 point on a share nine times in ten, but another choice of orbitals often changes a share by 10 to 60% of itself, and typically moves a centre by 0.1 eV, or by 0.3 for an early metal's d and 0.7 for a metal's p."}, "notes": ["Our DFT code projects the states on free atoms' orbitals, made orthogonal by Löwdin's method, and our own script averages over energy, so counts and shares are approximate.", "A shell's centre is the mean energy of the middle 80% of its filled states, over all its element's atoms, and its marks are the means around their 10% and 90% points. Its count includes its share of the bonds, so a formally empty shell has one too.", "What a shell has below the lowest energy that is counted, as in the 2s bands of N, O and F, is left out, so its count can be short.", "Energies are from the valence-band top, and states are counted down to −12 eV, or −17 for Te 5s. A shell may have gaps between its marks, so its centre is a mean and needn't be a level. Weight in a distant band can pull a mark far out, and the centre too.", "The shares of the highest filled and the lowest empty state are means over any states that are degenerate with them. Those within 0.3 eV can differ, since a flatter band nearby can outweigh that state.", "The rest of the states lies in shells that aren't named, such as most elements' outer s, or in no orbital, as between the atoms. Most metals' empty p shells aren't projected on, so their neighbours' counts and shares take in part of that weight.", "These states are calculated without spin–orbit coupling, which would split Te 5p.", "The remaining notes are on the crystal's structure and ground state.", "In a chromate or an alkali metal's vanadate, the gap in r²SCAN can be too wide, as four were by 15 to 23% in our tests."], "caution": "The crystal's structure or ground state is in some doubt; see the notes after the results.", "values": {"filled_shells": {"V 3d": {"electrons_per_atom": 2.9, "centre_eV": -3.29, "lower_mark_eV": -5.1, "upper_mark_eV": -1.5}, "Te 5s": {"electrons_per_atom": 1.4, "centre_eV": -7.76, "lower_mark_eV": -10.0, "upper_mark_eV": -0.7}, "Te 5p": {"electrons_per_atom": 1.8, "centre_eV": -4.12, "lower_mark_eV": -5.7, "upper_mark_eV": -0.8}, "O 2p": {"electrons_per_atom": 4.9, "centre_eV": -2.43, "lower_mark_eV": -5.1, "upper_mark_eV": -0.7}}, "shares_within_0.3_eV_of_the_valence_band_top_percent": {"O 2p": 73, "Te 5p": 11, "Te 5s": 10, "V 3d": 4, "the rest": 3}, "shares_within_0.3_eV_of_the_conduction_band_bottom_percent": {"V 3d": 68, "O 2p": 21, "Te 5p": 7, "the rest": 4}, "shares_of_the_highest_filled_state_percent": {"O 2p": 67, "Te 5p": 13, "Te 5s": 11, "V 3d": 6, "the rest": 4}, "shares_of_the_lowest_empty_state_percent": {"V 3d": 69, "O 2p": 19, "Te 5p": 8, "the rest": 3}}, "structure": {"cell": {"a": 5.132, "b": 8.331, "c": 9.577}, "sites": [["Li", "4a", 0.037, 0.1195, 0.0262], ["V", "4a", 0.0419, 0.4767, 0.1482], ["Te", "4a", 0.037, 0.1845, 0.6466], ["O", "4a", 0.1589, 0.508, 0.3094], ["O", "4a", 0.1647, 0.0238, 0.5312], ["O", "4a", 0.1843, 0.6758, 0.0811], ["O", "4a", 0.2156, 0.1006, 0.8077], ["O", "4a", 0.2124, 0.3244, 0.0897]], "relaxed_in": "r²SCAN", "starting_structure": "a calculated one from the Materials Project"}, "ground_state": {"method": "r²SCAN", "program": "our DFT code", "energy_above_hull_meV_per_atom": 0, "magnetic_order": "none"}, "notes_on_the_results": {"notes": ["The remaining notes are on the crystal's structure and ground state.", "Learned potentials relaxed some other structures of this formula and put them higher, and DFT didn't calculate them, so one may still be lower."]}, "run_times": {"this_property": ["Our DFT code, r²SCAN single point with density of states (32 atoms, 45 k-points, 462-point k-mesh for the density of states): 3.3 min on 16 vCPUs (AMD EPYC)."]}}